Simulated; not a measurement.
{"formula": "Cu4In3Sn", "space_group": "Pmm2", "property": "electric field gradients and quadrupole couplings", "method": {"name": "r²SCAN", "program": "dft", "known_error": "In our tests on 74 crystals, 83 quadrupole couplings of various elements lay typically 10% from the measured ones, and within 25% four times in five, though small ones can be far off."}, "notes": ["The gradients are for atoms at rest. Vzz is the tensor's principal value of largest size. A coupling is the size of eQVzz/h, for the isotope's tabulated quadrupole moment Q (Stone, IAEA, INDC(NDS)-0833, 2021). A site's number counts its element's sites in the structure's order.", "Spin–orbit coupling is left out, which can move the gradients at and beside In and Sn. In our tests it moved some heavy elements' by next to nothing, and Bi's in Bi₂Se₃ by over half.", "The remaining notes are on the crystal's structure and ground state.", "r²SCAN puts grey tin, the reference for Sn, about 0.1 eV per atom too far below white tin, the metal (against the real difference in Mehl et al., arXiv:2010.07168). So a metal's formation energy can be about 0.1 eV too high for each Sn atom, as our fit to measured intermetallics also finds, with a wide scatter. That changes its energy above the hull only where elemental Sn is a competing phase."], "caution": "Some of these results are doubtful; see the notes after them.", "structure": {"cell": {"a": 3.547, "b": 4.101, "c": 9.711}, "sites": [["Cu", "1a", 0, 0, 0], ["Cu", "1b", 0, 0.5, 0.1492], ["Cu", "1c", 0.5, 0, 0.5029], ["Cu", "1d", 0.5, 0.5, 0.652], ["In", "1a", 0, 0, 0.7204], ["In", "1b", 0, 0.5, 0.4283], ["In", "1c", 0.5, 0, 0.2259], ["Sn", "1d", 0.5, 0.5, 0.9301]], "relaxed_in": "r²SCAN", "starting_structure": "a guess, made by putting other elements into another crystal's structure, and relaxing or resizing it with learned potentials"}, "values": {"sites": {"Cu1": {"Vzz_1e21_V_per_m2": 3.13, "asymmetry": 0.07, "Vzz_axis": "along a", "isotope": "63Cu", "quadrupole_coupling_size_MHz": 16.7, "highest_NQR_line_MHz": 8.34}, "Cu2": {"Vzz_1e21_V_per_m2": 3.31, "asymmetry": 0.4, "Vzz_axis": "along a", "isotope": "63Cu", "quadrupole_coupling_size_MHz": 17.6, "highest_NQR_line_MHz": 9.05}, "Cu3": {"Vzz_1e21_V_per_m2": 3.34, "asymmetry": 0.06, "Vzz_axis": "along a", "isotope": "63Cu", "quadrupole_coupling_size_MHz": 17.8, "highest_NQR_line_MHz": 8.89}, "Cu4": {"Vzz_1e21_V_per_m2": 3.32, "asymmetry": 0.37, "Vzz_axis": "along a", "isotope": "63Cu", "quadrupole_coupling_size_MHz": 17.6, "highest_NQR_line_MHz": 9.02}, "In1": {"Vzz_1e21_V_per_m2": -4.16, "asymmetry": 0.11, "isotope": "115In", "quadrupole_coupling_size_MHz": 77.6, "highest_NQR_line_MHz": 12.9}, "In2": {"Vzz_1e21_V_per_m2": -4.62, "asymmetry": 0.47, "isotope": "115In", "quadrupole_coupling_size_MHz": 86.3, "highest_NQR_line_MHz": 14.1}, "In3": {"Vzz_1e21_V_per_m2": -5.04, "asymmetry": 0.17, "isotope": "115In", "quadrupole_coupling_size_MHz": 94.1, "highest_NQR_line_MHz": 15.6}, "Sn": {"Vzz_1e21_V_per_m2": 5.87, "asymmetry": 0.74}}}, "ground_state": {"method": "r²SCAN", "program": "dft", "energy_above_hull_meV_per_atom": 77, "magnetic_order": "none"}, "notes_on_the_results": {"notes": ["By Löwdin's projections, Cu2's d orbitals hold 9.75 electrons, and dxy + dx²−y² − (dxz + dyz)/2 − dz² is −0.01, with z along the axis of Vzz; Cu3's d orbitals hold 9.75 electrons, and dxy + dx²−y² − (dxz + dyz)/2 − dz² is −0.01, with z along the axis of Vzz; Cu4's d orbitals hold 9.75 electrons, and dxy + dx²−y² − (dxz + dyz)/2 − dz² is −0.01, with z along the axis of Vzz. These counts move charge from anions to cations, so they compare only between sites with like neighbours, and to about 0.03 electron. A positive imbalance makes Vzz more positive, but uneven p orbitals, which aren't counted, often outweigh it.", "At In1, In2, In3 and Sn, a coarser mesh of k-points may change the gradient by up to a quarter, or by 0.04 × 10²¹ V/m² where it is small."]}, "run_times": {"this_property": ["r²SCAN single point with electric field gradients, 2 runs (8 atoms): 28 s (1,320 k-points) and 45 s (2,688 k-points) on 16 vCPUs (AMD EPYC).", "r²SCAN single point (8 atoms, 616 k-points): 71 s on 4 vCPUs (AMD EPYC).", "Together these used 24 vCPU-minutes."]}}